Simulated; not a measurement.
{"formula": "Pt3Cu2", "space_group": "P-3m1", "property": "orbital make-up of the electronic states", "method": {"name": "r²SCAN, with Löwdin's projections of the states", "program": "our DFT code", "known_error": "In our tests on 61 crystals, our DFT code and VASP agreed within 0.05 eV on a centre and 1 point on a share nine times in ten, but another choice of orbitals often changes a share by 10 to 60% of itself, and typically moves a centre by 0.1 eV, or by 0.3 for an early metal's d and 0.7 for a metal's p."}, "notes": ["Our DFT code projects the states on free atoms' orbitals, made orthogonal by Löwdin's method, and our own script averages over energy, so counts and shares are approximate.", "A shell's centre is the mean energy of the middle 80% of its filled states, over all its element's atoms, and its marks are the means around their 10% and 90% points. Its count includes its share of the bonds, so a formally empty shell has one too.", "Energies are from the Fermi level, and states are counted down to −12 eV. A shell may have gaps between its marks, so its centre is a mean and needn't be a level. Weight in a distant band can pull a mark far out, and the centre too.", "Densities of states are of both spins, and are converged to about 5%, except beside narrow peaks and in dips. Those at the Fermi level are averaged over about 0.1 eV, so beside a steep edge they take in its tail.", "The rest of the states lies in shells that aren't named, such as most elements' outer s, or in no orbital, as between the atoms. Most metals' empty p shells aren't projected on, so their neighbours' counts and shares take in part of that weight.", "These states are calculated without spin–orbit coupling, which would split Pt 5d."], "caution": "The crystal's structure or ground state is in some doubt; see the notes after the results.", "values": {"filled_shells": {"Pt 5d": {"electrons_per_atom": 9.0, "centre_eV": -3.33, "lower_mark_eV": -5.9, "upper_mark_eV": -0.7}, "Cu 3d": {"electrons_per_atom": 9.8, "centre_eV": -2.25, "lower_mark_eV": -4.0, "upper_mark_eV": -0.9}}, "states_at_the_fermi_level_per_eV_per_atom": 0.74, "mean_states_per_eV_per_atom_in_ranges_from_the_fermi_level": {"−1.5 to 0 eV": 1.55, "−0.3 to 0 eV": 0.97, "0 to 0.3 eV": 0.53, "0 to 1.5 eV": 0.36}, "shares_at_the_fermi_level_percent": {"Pt 5d": 70, "Cu 3d": 18, "the rest": 13}, "states_at_the_fermi_level_per_eV_per_atom_of_its_element": {"Pt 5d": 0.85, "Cu 3d": 0.32}}, "structure": {"cell": {"a": 2.712, "c": 10.993}, "sites": [["Pt", "1a", 0, 0, 0], ["Pt", "2d", "1/3", "2/3", 0.387], ["Cu", "2d", "1/3", "2/3", 0.8061]], "relaxed_in": "r²SCAN", "starting_structure": "a calculated one from the Alexandria database"}, "ground_state": {"method": "r²SCAN", "program": "our DFT code", "energy_above_hull_meV_per_atom": 31, "magnetic_order": "none"}, "notes_on_the_results": {"notes": ["Within 1.5 eV of the Fermi level the density of states, per eV and atom and averaged over about 0.1 eV, is highest (2.19) at −1.15 eV. Within 1.5 eV of the Fermi level it is lowest (0.30) at the upper end of that range.", "The remaining notes are on the crystal's structure and ground state.", "Another structure of this formula, one from Alexandria in space group R-3m, lies 13 meV per atom below the crystal."]}, "run_times": {"this_property": ["Our DFT code, r²SCAN single point with density of states (5 atoms, 900 k-points, 4,704-point k-mesh for the density of states): 29 s on 4 vCPUs (Intel Xeon)."]}}